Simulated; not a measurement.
{"fragment": "CHC", "formula": "C2H", "face": "TiN(100)", "about": "Part of a network of reactions for the thermal atomic layer deposition of TiN on itself. The slab was cut from the crystal at rev-vdW-DF2's lattice (a = 4.230 Å), and is 6.4 Å thick, with its lowest 50% of atoms held and N and Ti outermost. In rev-vdW-DF2 it had the lowest surface energy of 6 endings with the film's own formula, of 6 low-index faces that aren't polar, each in its smallest cell. In rev-vdW-DF2's tests of this slab with Cl, CO and an adatom, a finer k-mesh than the energies' moved an energy of adsorption by up to 0.03 eV (1.4%), a wider cell (where the site was the same) by 0.010 eV (0.5%), and more held layers by 0.12 eV (6.2%), where the percentages are of those energies' mean size. Its low work function can bring the program's warning of density in the vacuum, but 7.5 Å more vacuum moved the energies of NH₃, NH₂ and Br by under 0.001 eV (0.1% of their binding). Vibrations are taken on a rigid slab, so by the reduced mass the stretch of a bond to one of its N, other than H's, can be a quarter or more too low.", "method": "Plane-wave PAW DFT. rev-vdW-DF2 made the structures and vibrations, from starts that learned potentials proposed, and r²SCAN+rVV10, optB88-vdW and RPBE are single points on those structures. optB88-vdW is close kin to rev-vdW-DF2, so their agreement shows little, and RPBE has no dispersion, so it binds large fragments too weakly. A star marks what is adsorbed. Each fragment is alone in its cell on a clean face, where a film that grows is crowded and rough. Energies are electronic, with no zero-point energy unless they say so. The slab is Ti48N48, with its lowest 48 atoms held, in a cell of 1.07 nm² by 25 Å, with a dipole correction. Its k-mesh is 2×2 shifted for structures and 3×3 for energies, which are extrapolated from a Gaussian smearing of 0.2 eV. Each energy had a search for lower electronic states. rev-vdW-DF2's also tested for a magnet, and the other methods have spin only where it found one. Free molecules and solids were relaxed in rev-vdW-DF2 too, in cells and meshes of their own, and each method has one cutoff for them and the slab. Atoms count as bonded within 1.22 times the sum of their covalent radii plus 0.1 Å, and hollows of different stacking aren't told apart. Wavenumbers are with the slab held still, so by the reduced mass the stretch of a bond to one of its atoms is too low, by up to about half where that atom is much the lighter.", "search": "The learned potential PET-MAD relaxed 40 starts, which were made by docking it at random sites. It then tried 16 changes to the lowest. Another learned potential relaxed 96 more starts. DFT relaxed 3 of the proposed structures.", "known_errors": ["Against 9 binding energies of H, O and small molecules on Ru, Rh and Ir, derived from measurements, the mean absolute error was 0.33 eV (29% of the mean size) in rev-vdW-DF2, 0.49 (43%) in r²SCAN+rVV10, 0.33 (29%) in optB88-vdW and 0.29 (25%) in RPBE. In rev-vdW-DF2, all of them were too strong. RPBE's error is mostly that of NH₃ and two alkanes, which it binds too weakly or not at all. In rev-vdW-DF2, 7 differences between them of over 0.2 eV (0.61 on average) were 25% off, and 100% had the right sign. So rev-vdW-DF2 missed our pass mark (0.2 eV and 25%, with differences under 50% off and 85% right in sign). Trends between faces are barely tested. No measured case had a halogen, a precursor or a large ligand, or was on Mo or a compound.", "A random 75 early fragments were searched again, about three times as hard and from another seed. In rev-vdW-DF2 that found a state over 0.1 eV lower (3% of a mean formation energy) in 6 of them, by at most 0.8 eV. The larger ones among them had had about 50 to 65 starts on PET-MAD, where later ones have 112."], "formation_energy_eV": {"reaction": "2 CH4(g) → CHC* + 3.5 H2(g)", "rev-vdW-DF2": 4.06, "r²SCAN+rVV10": 4.27, "optB88-vdW": 3.88, "RPBE": 4.33, "range": "0.45 eV, 11% of their mean size (0.39 eV without RPBE)", "signs": "agree"}, "in_rev-vdW-DF2": {"bonded": "C to 1 Ti", "bonds_to_the_slab_Å": {"C1–Ti(s)": [2.12]}, "own_bonds_Å": {"C1–C2": 1.23, "C2–H3": 1.07}, "bader_charge_e": -0.67, "bader_charges_e": {"C1": -0.32, "C2": -0.46, "H3": 0.11}, "work_function_eV": {"clean": 3.17, "with_it": 3.73}, "d_band_centre_of_the_bonded_atoms_when_clean_eV": 0.8, "largest_move_of_a_slab_atom_Å": 0.22, "wavenumbers_cm-1": "59 65 252 254 334 623 623 1954 3343", "poses_and_their_eV_above_it_on_the_structures_mesh": [["C to 1 Ti", 0.0], ["C to 2 Ti; C to 1 Ti", 0.08], ["C to 1 N and 3 Ti; C to 1 Ti", 0.38]], "structure_Å": "C1 0.00 0.00 2.19; C2 0.00 0.00 3.41; H3 0.00 0.00 4.49; Ti(s) 0.00 0.00 0.07"}, "run_times": ["a search for a fragment's poses with the learned potential PET-MAD (99 atoms): 164 s on 16 vCPUs (Intel Xeon).", "relaxations with a learned potential, and not DFT (99 atoms): 11 s on one shared H100.", "rev-vdW-DF2 relaxation of a slab, 4 runs (96 to 99 atoms): 72 to 896 s each on 16 vCPUs (AMD EPYC, Intel Xeon).", "rev-vdW-DF2 single point on a slab, with a search for lower electronic states, 4 runs (96 to 99 atoms): 53 to 988 s each on 16 vCPUs (AMD EPYC, Intel Xeon).", "r²SCAN+rVV10 single point on a slab, with a search for lower electronic states, 2 runs (96 to 99 atoms): 141 to 545 s each on 16 vCPUs (AMD EPYC, Intel Xeon).", "optB88-vdW single point on a slab, with a search for lower electronic states, 2 runs (96 to 99 atoms): 53 to 63 s each on 16 vCPUs (AMD EPYC).", "RPBE single point on a slab, with a search for lower electronic states, 2 runs (96 to 99 atoms): 61 to 125 s each on 16 vCPUs (AMD EPYC, Intel Xeon).", "rev-vdW-DF2 force constants of an adsorbate by finite differences in the DFT code (99 atoms): 410 s on 16 vCPUs (Intel Xeon)."]}